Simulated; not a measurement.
{"material": "amorphous Ta₆₄Ge₃₆ oxide", "family": "optical oxide films and glasses", "design": {"base": "Ta", "second": "Ge", "second_percent": 36, "third": null, "third_percent": 0, "fourth": null, "fourth_percent": 0}, "nominal_atomic_percent": {"Ge": 10.84, "O": 69.88, "Ta": 19.28}, "method": "One cell of this glass, which learned potentials quenched from the melt and DFT then relaxed. One cell's values scatter about the glass's. Springs kept the hot anions from pairing. So fast a quench leaves more disorder than a real glass has, and the composition may really crystallise or unmix. VASP then calculated the cells in r²SCAN+rVV10 at one k-point, without spin. A cell counts as relaxed if no force is over 0.15 eV/Å. A learned potential proposes how the ions follow a strain or a field, and directions in which it slides are pinned. That can leave one cell's modulus a fifth too high. The moduli are Voigt's averages, an upper bound. Neighbours are counted within 1.32 times the cation's usual distance to its three nearest anions, and their means are over the cations. The mean bond length averages each kind of bond's median. The formation energy is from the elements' crystals and molecules, whose runs had their own cutoff and k-meshes, with no correction. The electrons' responses are plain r²SCAN's. The spectrum is of independent electrons on a finer mesh, with the empty bands raised by HSE06's shift. Tauc's line is fitted where α is 30,000 to 200,000 per cm, and no gap is given where it ends well below the cells' lowest transitions. The index is at 633 nm, from ε∞ in a finite field, with that spectrum's dispersion.", "check_against_measurements": {"summary": "Against measurements on dense films and bulk glasses of oxides and oxynitrides, this method's mean error, and its root-mean-square error in a change, were: density 1% low and 5% (45 cases); Young's modulus 18% low and 21% (29 cases); index 1% high and 3% (34 cases); dielectric constant κ 3% low and 37% (76 cases); Tauc gap 13% low and 23% (31 cases, and 1 with no value). Over amorphous materials of all sorts, they were 1% high and 2% for 50 bond lengths, and 1% high and 13% for 53 coordination numbers. No formation energy or thermal conductivity was compared.", "properties": {"density": {"bar": "met", "least_change_taken_as_resolved": "12%"}, "Young's modulus": {"bar": "missed, with an error in a change of 21% (23% among films), against a bar of 11% and 64% for predicting no change", "least_change_taken_as_resolved": "26%"}, "refractive index": {"bar": "missed, with an error in a change of 4.1% among films, against a bar of 3.5% and 19% for predicting no change", "least_change_taken_as_resolved": "7%"}, "dielectric constant κ": {"bar": "missed, with an error in a change of 37% (45% among films), against a bar of 15% and 90% for predicting no change", "least_change_taken_as_resolved": "57%"}, "Tauc gap": {"bar": "missed, with an error in a change of 23%, against a bar of 9% and 39% for predicting no change", "least_change_taken_as_resolved": "26%"}, "mean bond length": {"bar": "missed, with an error in a change of 2.7% among films, against a bar of 2% and 22% for predicting no change", "least_change_taken_as_resolved": "4%"}, "mean coordination number": {"bar": "missed, with an error in a change of 13% (15% among films), against a bar of 10% and 69% for predicting no change", "least_change_taken_as_resolved": "17%"}}}, "atoms_in_the_cell": {"Ge": 11, "O": 72, "Ta": 20}, "density_g_per_cm3": 6.423, "youngs_modulus_gpa": 86.313, "mean_coordination": 5.097, "mean_bond_length_angstrom": 1.894, "formation_energy_ev_per_atom": -2.59, "static_dielectric_constant": 12.265, "refractive_index": 1.965, "tauc_gap_ev": 4.94, "bulk_modulus_gpa": 68.757, "shear_modulus_gpa": 33.434, "electronic_dielectric_constant": 3.729, "hse06_gap_between_levels_at_gamma_ev": 4.761, "failures": [], "structure_from_the_learned_potential": {"cubic_cell_side_angstrom": 11.378, "positions_angstrom": {"Ge": [[4.295, 5.388, 5.258], [11.204, 11.171, 4.305], [6.298, 7.175, 1.671], [0.164, 8.947, 2.288], [8.434, 10.812, 7.88], [11.153, 5.032, 9.705], [11.297, 4.431, 1.52], [8.457, 4.878, 2.64], [5.034, 4.749, 0.123], [5.359, 11.361, 8.69], [0.968, 8.898, 6.219]], "O": [[8.363, 2.413, 10.764], [9.616, 9.122, 2.768], [4.101, 4.192, 1.515], [1.129, 5.05, 4.934], [0.068, 9.092, 0.547], [8.918, 9.291, 7.248], [9.832, 7.156, 5.826], [3.329, 5.429, 6.711], [6.894, 8.649, 0.921], [2.169, 9.839, 7.062], [5.757, 3.329, 10.823], [5.032, 6.715, 8.295], [8.043, 4.428, 5.813], [3.476, 6.157, 3.909], [4.538, 9.563, 8.6], [10.873, 3.16, 6.298], [9.548, 0.149, 3.929], [7.53, 1.577, 5.587], [4.114, 1.287, 1.82], [5.824, 6.126, 5.639], [4.798, 10.491, 4.108], [0.832, 9.984, 9.454], [0.154, 8.043, 7.505], [9.595, 5.53, 3.816], [11.121, 9.845, 5.431], [2.422, 2.679, 6.094], [6.412, 5.611, 0.818], [3.921, 5.485, 10.378], [1.75, 7.823, 5.142], [7.385, 3.701, 3.259], [9.46, 1.102, 1.588], [6.144, 1.604, 8.634], [3.362, 3.567, 8.658], [6.884, 8.671, 9.667], [4.543, 7.308, 0.955], [10.741, 0.575, 10.57], [1.34, 5.222, 8.904], [5.611, 1.779, 3.662], [1.143, 5.454, 2.238], [2.356, 2.871, 3.472], [0.626, 10.541, 2.86], [5.584, 7.832, 3.215], [9.9, 8.469, 9.564], [11.165, 3.429, 3.241], [11.288, 5.504, 11.354], [7.135, 10.539, 3.532], [5.79, 11.044, 10.388], [0.65, 1.158, 4.886], [6.667, 10.622, 7.638], [9.054, 10.139, 0.52], [9.734, 0.537, 7.455], [8.594, 10.761, 9.652], [7.619, 7.068, 7.532], [9.468, 4.25, 1.349], [6.955, 11.365, 1.314], [1.948, 8.221, 2.258], [2.577, 7.511, 8.716], [0.282, 2.896, 0.72], [10.683, 3.307, 9.588], [10.026, 5.907, 8.659], [5.514, 8.708, 6.216], [3.721, 0.563, 8.262], [8.592, 2.831, 8.155], [11.243, 7.533, 3.352], [6.954, 4.734, 8.863], [2.897, 9.264, 10.828], [4.441, 10.115, 1.622], [0.896, 1.74, 8.259], [4.763, 3.905, 4.402], [7.889, 6.629, 2.538], [7.838, 8.354, 4.678], [5.812, 3.669, 6.653]], "Ta": [[2.579, 9.304, 8.862], [7.24, 9.994, 10.997], [2.641, 2.102, 7.795], [7.086, 2.948, 9.48], [4.046, 2.893, 2.839], [3.393, 8.713, 1.116], [8.699, 10.855, 2.37], [10.35, 2.305, 7.842], [9.355, 7.398, 4.055], [9.719, 7.6, 7.772], [6.101, 9.072, 4.49], [10.09, 2.033, 0.106], [10.602, 9.944, 10.462], [6.741, 3.009, 5.014], [0.779, 3.083, 4.724], [3.168, 5.56, 8.625], [5.436, 0.108, 2.614], [6.022, 8.208, 8.016], [6.904, 5.219, 6.992], [1.609, 6.424, 3.815]]}}, "structure_relaxed_by_dft": {"cubic_cell_side_angstrom": 11.292, "positions_angstrom": {"Ge": [[4.427, 5.315, 5.319], [11.107, 11.109, 4.282], [6.293, 7.086, 1.611], [0.208, 8.89, 2.278], [8.29, 10.787, 7.767], [11.029, 5.099, 9.694], [0.005, 4.392, 1.527], [8.416, 4.756, 2.562], [4.975, 4.719, 0.129], [5.257, 11.217, 8.618], [0.981, 8.848, 6.139]], "O": [[8.253, 2.346, 10.577], [9.584, 9.052, 2.735], [4.124, 4.233, 1.596], [1.129, 5.057, 4.935], [0.122, 9.052, 0.528], [8.843, 9.279, 7.134], [9.715, 7.031, 5.767], [3.356, 5.348, 6.695], [6.93, 8.571, 0.932], [2.139, 9.872, 6.943], [5.598, 3.206, 10.802], [4.871, 6.724, 8.362], [8.118, 4.238, 5.564], [3.577, 6.066, 3.967], [4.504, 9.459, 8.491], [10.774, 3.277, 6.283], [9.446, 0.162, 3.92], [7.469, 1.38, 5.557], [4.048, 1.288, 1.813], [5.966, 5.962, 5.811], [4.711, 10.364, 4.045], [0.792, 9.997, 9.321], [0.145, 7.984, 7.408], [9.632, 5.44, 3.646], [11.003, 9.745, 5.363], [2.395, 2.657, 6.108], [6.427, 5.536, 0.714], [3.787, 5.412, 10.359], [1.86, 7.801, 5.11], [7.329, 3.555, 3.106], [9.349, 1.137, 1.584], [6.064, 1.543, 8.517], [3.284, 3.532, 8.635], [6.816, 8.598, 9.578], [4.562, 7.216, 0.846], [10.621, 0.62, 10.515], [1.26, 5.217, 8.827], [5.603, 1.719, 3.621], [1.261, 5.403, 2.228], [2.378, 2.879, 3.522], [0.659, 10.497, 2.854], [5.517, 7.701, 3.152], [9.81, 8.428, 9.482], [11.134, 3.389, 3.2], [11.229, 5.565, 0.048], [7.046, 10.442, 3.486], [5.711, 10.953, 10.317], [0.588, 1.186, 4.93], [6.549, 10.504, 7.52], [9.009, 10.092, 0.508], [9.465, 0.76, 7.444], [8.5, 10.694, 9.542], [7.599, 6.922, 7.534], [9.445, 4.115, 1.264], [6.901, 11.279, 1.274], [1.993, 8.165, 2.257], [2.482, 7.505, 8.599], [0.36, 2.881, 0.669], [10.485, 3.383, 9.585], [9.873, 5.883, 8.617], [5.422, 8.531, 6.135], [3.568, 0.495, 8.335], [8.4, 3.286, 7.991], [11.222, 7.471, 3.357], [6.619, 4.74, 8.906], [2.85, 9.239, 10.697], [4.451, 9.991, 1.522], [0.747, 1.833, 8.236], [4.835, 3.812, 4.462], [7.839, 6.507, 2.507], [7.778, 8.267, 4.562], [5.968, 3.514, 6.657]], "Ta": [[2.539, 9.309, 8.743], [7.192, 9.925, 10.895], [2.533, 2.072, 7.818], [6.891, 2.932, 9.426], [4.064, 2.878, 2.863], [3.384, 8.606, 1.03], [8.623, 10.781, 2.35], [10.166, 2.48, 7.807], [9.315, 7.298, 3.979], [9.617, 7.582, 7.702], [6.026, 8.951, 4.427], [9.991, 2.105, 0.12], [10.522, 9.914, 10.382], [6.784, 2.872, 4.955], [0.803, 3.099, 4.729], [3.108, 5.559, 8.583], [5.372, 0.075, 2.562], [5.979, 8.065, 7.933], [7.179, 4.945, 7.027], [1.718, 6.386, 3.804]]}}, "run_times": ["melt and quench on the learned potential PET-MAD-S 1.6 (with VASP's single points, to correct its pressure), 6 runs (96 to 103 atoms): 4,966 to 8,247 s each on 4 vCPUs (AMD EPYC, Intel Xeon).", "r²SCAN+rVV10 relaxation in VASP, 6 runs (96 to 103 atoms): 867 to 6,628 s each on 16 vCPUs (AMD EPYC).", "r²SCAN response to a field in VASP, 4 runs (96 to 103 atoms): 1,629 to 3,206 s each on 16 vCPUs (AMD EPYC, Intel Xeon).", "r²SCAN+rVV10 force constants in VASP, 4 runs (96 to 103 atoms): 1,260 to 1,585 s each on 16 vCPUs (AMD EPYC, Intel Xeon).", "r²SCAN+rVV10 elastic constants in VASP, 6 runs (96 to 103 atoms): 1,772 to 3,646 s each on 16 vCPUs (AMD EPYC, Intel Xeon).", "HSE06 levels in VASP, 4 runs (96 to 103 atoms): 251 to 356 s each on 16 vCPUs (AMD EPYC).", "r²SCAN optical spectrum in VASP, 4 runs (96 to 103 atoms): 610 to 971 s each on 16 vCPUs (AMD EPYC, Intel Xeon).", "r²SCAN response to a field in VASP (again, by damped steps, as the Born charges had missed their sum rule) (103 atoms): 4,738 s on 16 vCPUs (AMD EPYC)."]}